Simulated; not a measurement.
{"formula": "Cu3SbSe3", "space_group": "Pnma", "property": "each d shell's own U and V, and the gap and moments with them", "method": {"name": "linear response for U and V, starting from the crystal as relaxed in r²SCAN", "program": "dft", "settings": {"element": "Cu"}, "run_in": "PBEsol+U+V", "as_run": ["Linear response in the DFT code, in PBEsol, gives this crystal no U. Cu has a full d shell, with every orbital at least 97% filled, and a full shell barely responds to a shift of its levels, so that a U from it would mean nothing."], "in_general": "U, the repulsion within a d shell, and V, that with the ligands' p shells, come from their occupations' response to shifted levels, self-consistently in PBEsol, on the ground state's structure and magnetic order. A U belongs to its functional and orbitals, here the 2+ ions'. Gaps missed measured ones by 0.7 eV on average. A 3d oxide's valence top can be falsely O p, as in LiCoO₂. The DFT code calculates the states, their responses and each U and V. Our own scripts take means, gaps and orbitals' shares from its outputs, and the middle of any V that it gives only as a range."}, "structure": {"cell": {"a": 8.017, "b": 10.604, "c": 6.829}, "sites": [["Cu", "4c", 0.209, 0.25, 0.0532], ["Cu", "8d", 0.1034, 0.0508, 0.2269], ["Sb", "4c", 0.2472, 0.25, 0.6165], ["Se", "4c", 0.0089, 0.25, 0.3555], ["Se", "8d", 0.1576, 0.0598, 0.8449]], "relaxed_in": "r²SCAN", "starting_structure": "a measured one from the Crystallography Open Database"}, "values": {"mean_U_by_linear_response_in_eV": null, "mean_V_to_the_ligands_by_linear_response_in_eV": null, "band_gap_by_PBEsol+U+V_in_eV": null, "largest_moment_of_an_atom_by_PBEsol+U+V_in_μB": null, "d_share_of_the_valence-band_top_by_PBEsol+U+V_in_%": null}, "notes_on_the_results": {"notes": ["Linear response in the DFT code, in PBEsol, gives this crystal no U. Cu has a full d shell, with every orbital at least 97% filled, and a full shell barely responds to a shift of its levels, so that a U from it would mean nothing."]}, "run_times": {"this_calculation": ["PBEsol+U+V ground state (28 atoms, 2×2×2 k-mesh): 9 s on 60 vCPUs (AMD EPYC)."]}}